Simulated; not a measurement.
{"formula": "Zr6MoRu5", "space_group": "Cmmm", "property": "relaxed structure and formation energy", "method": {"name": "r²SCAN", "program": "dft", "known_error": "On alloys and other crystals with few anions or none in our tests, it missed measured formation enthalpies by 0.05 eV per atom and volumes by 1.5% on average. Its competing phases and elements may have used any of our builds. Put on one zero, their energies agreed within 0.13 meV per atom in nine of ten, but about one magnetic run in fifty ended in another state."}, "notes": ["A learned potential took the relaxation's first steps, and DFT finished it. No distortion of lower symmetry was looked for, except any that an order of spins or orbitals brings, so the crystal may be unstable against one.", "The hull is built from a list of measured and predicted phases of these elements, in the same method. Most of those were relaxed by a learned potential and then loosely by DFT, which in a few left the potential's cell as it was.", "In our tests the cohesive energies of 22 transition metals missed by 0.4 eV per atom on average, and a compound carries its elements' errors in proportion.", "The states at the Fermi level are averaged over about 0.1 eV.", "A label such as Zr1 counts that element's sites, in the structure's order.", "The formation energy is relative to ω-Zr (lower in r²SCAN than its usual form), bcc Mo and hcp Ru.", "Our list of phases has no other structure of this formula, so none was compared."], "structure": {"cell": {"a": 4.622, "b": 13.869, "c": 6.54}, "sites": [["Zr", "4k", 0, 0, 0.2497], ["Zr", "8n", 0, 0.3335, 0.2492], ["Mo", "2b", 0.5, 0, 0], ["Ru", "2c", 0.5, 0, 0.5], ["Ru", "4i", 0, 0.1679, 0], ["Ru", "4j", 0, 0.1674, 0.5]], "relaxed_in": "r²SCAN", "before_relaxation": {"source": "a calculated one from the Alexandria database", "space_group": "Cmmm", "cell": {"a": 4.647, "b": 13.949, "c": 6.567}, "sites": [["Zr", "4k", 0, 0, 0.2496], ["Zr", "8n", 0, 0.3336, 0.2491], ["Mo", "2b", 0.5, 0, 0], ["Ru", "2c", 0.5, 0, 0.5], ["Ru", "4i", 0, 0.1676, 0], ["Ru", "4j", 0, 0.1675, 0.5]]}}, "values": {"formation_energy_eV_per_atom": -0.6, "energy_above_hull_meV_per_atom": 16, "cohesive_energy_eV_per_atom": 6.54, "band_gap_eV": 0.0, "states_at_fermi_level_per_eV_per_atom": 0.38, "unenhanced_sommerfeld_coefficient_mJ_per_K2_per_mol_of_atoms": 0.9, "density_g_per_cm3": 9.1, "volume_Å3_per_atom": 17.47, "magnetic_order": "none", "dimensions_of_bonding": 3, "is_polar": false, "nearest_neighbours_Å": {"Zr–Ru": 2.82, "Zr–Mo": 2.83}, "neighbours": {"Zr1": "2 Mo at 2.83 Å, 6 Ru (2 at 2.83 and 4 at 2.84 Å) and 6 Zr at 3.27 Å", "Zr2": "7 Ru (1 at 2.82 and 6 at 2.83 Å), 1 Mo at 2.83 Å and 6 Zr (1 at 3.26, 4 at 3.27 and 1 at 3.28 Å)", "Mo": "8 Zr at 2.83 Å and 6 Ru (2 at 3.27 and 4 at 3.28 Å)", "Ru1": "8 Zr at 2.83 Å, 2 Mo at 3.27 Å and 4 Ru at 3.28 Å", "Ru2": "8 Zr (2 at 2.82, 4 at 2.83 and 2 at 2.84 Å), 4 Ru (2 at 3.24 and 2 at 3.27 Å) and 2 Mo at 3.28 Å", "Ru3": "8 Zr (6 at 2.83 and 2 at 2.84 Å) and 6 Ru (2 at 3.25, 2 at 3.27 and 2 at 3.28 Å)"}, "lowest_mixture_of_other_formulas": [{"formula": "ZrRu", "space_group": "Pm-3m", "share_of_atoms": 0.833, "formation_energy_eV_per_atom": -0.72, "structure_is_from": "the Materials Project"}, {"formula": "ZrMo2", "space_group": "Fd-3m", "share_of_atoms": 0.125, "formation_energy_eV_per_atom": -0.13, "structure_is_from": "the Materials Project"}, {"formula": "Zr", "share_of_atoms": 0.042}], "energy_above_that_mixture_meV_per_atom": 16}, "notes_on_the_results": {"notes": ["No lower state came from starting with parallel or opposed spins."]}, "run_times": {"relaxation_and_ground_state": ["The learned potential PET-MAD, first guess at the structure, which DFT may not use (12 atoms): 12 s on 4 vCPUs (AMD EPYC).", "r²SCAN single point, 6 runs (12 atoms): from 14 s (160 k-points, light settings) to 55 s (160 k-points, spin-polarised, light settings) on 4 vCPUs (Intel Xeon), summing to 2.9 min.", "r²SCAN single point, 5 runs: from 6 s (12 atoms, 432 k-points) to 18 s (24 atoms, 96 k-points, spin-polarised, light settings) on 16 vCPUs (AMD EPYC), summing to 70 s.", "r²SCAN relaxation, 2 runs (12 atoms): 6 s (200 k-points, 5 steps) and 41 s (432 k-points, 3 steps) on 16 vCPUs.", "r²SCAN single point with band energies (12 atoms, 192 k-points, bands at 188 k-points): 14 s on 16 vCPUs (Intel Xeon).", "Together these used 47 vCPU-minutes."]}}